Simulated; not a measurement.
{"formula": "CuGaS2", "space_group": "I-42d", "property": "an insulator's quasiparticle gap, as photoemission measures it", "method": {"name": "G₀W₀, starting from the crystal as relaxed in r²SCAN", "program": "dft", "settings": {"start": "PBE"}, "as_run": ["G₀W₀ from PBE, by the DFT code, on the structure that r²SCAN relaxed in the DFT code, with the screening's full dependence on frequency and without spin–orbit coupling or phonons."], "by_quantity": ["band gap, least direct gap: G₀W₀ from PBE"], "in_general": "One step of many-body perturbation theory corrects a starting functional's band edges for screened exchange and correlation. Excitons, phonons and spin–orbit coupling, which usually lower absorption edges, are left out. Started from r²SCAN it averaged 0.1 eV above 24 simple solids' measured gaps, and started from HSE06 0.3, scattering by 0.2. Those tests extrapolated the basis, where this calculation takes the DFT code's correction for it, and their errors needn't hold where compact d or f levels form a band edge. The DFT code calculates the quasiparticle levels. Our own scripts extrapolate them in k-points, apply the DFT code's correction for the incomplete basis, interpolate the corrections onto the crystal's denser bands, and for heavy atoms may estimate spin–orbit coupling from its effect in r²SCAN.", "caveats": ["One step of GW depends on its start. From PBE it usually leaves gaps too narrow, most with shallow filled d levels, or where it more than doubles PBE's gap."]}, "notes": ["G₀W₀ from PBE, by the DFT code, on the structure that r²SCAN relaxed in the DFT code, with the screening's full dependence on frequency and without spin–orbit coupling or phonons."], "caution": "Some of these results are doubtful; see the notes after them.", "values": {"band_gap_by_G₀W₀_from_PBE_in_eV": 2.08, "least_direct_gap_by_G₀W₀_from_PBE_in_eV": 2.08, "excess_of_the_least_direct_gap_over_the_band_gap_by_G₀W₀_from_PBE_in_eV": 0}, "structure": {"cell": {"a": 5.319, "c": 10.513}, "sites": [["Cu", "4a", 0, 0, 0], ["Ga", "4b", 0, 0, 0.5], ["S", "8d", 0.2501, 0.25, 0.125]], "relaxed_in": "r²SCAN", "starting_structure": "a measured one from the Crystallography Open Database"}, "notes_on_the_results": {"notes": ["Band gap by G₀W₀: 2.08 eV, direct, at Γ.", "In PBE, G₀W₀'s two edge states lie 0.85 eV apart. With bare exact exchange in place of PBE's exchange and correlation they would lie 10.5 eV apart, so screening takes back 8.4 eV. The quasiparticles' weights Z are 0.70 at the top and 0.77 at the bottom.", "Convergence: 75 k-points, with the screening and the empty bands cut off at 100 eV, give an unconverged 1.61 eV between the final edge states. Extrapolating the mesh, from 32 and 75 points, changes that by +0.06 eV. The DFT code's own correction for the incomplete basis, taken from two further runs on that finer mesh, one without it and one with it and with the program's own choice of bands and screening cutoff, changes those states' separation by +0.41 eV. The numerical error is about ±0.25 eV, mostly from the basis. That error's share from the basis isn't measured for this crystal, but is taken as 40% of the correction, and at least 0.25 eV.", "The compact d levels of Cu converge very slowly with the basis in GW, so where they form a band edge, the gap rests on the DFT code's correction for that basis, and may be off by a few tenths of an eV. Spin–orbit coupling changes r²SCAN's gap by under 0.02 eV."], "on_the_method": {"caveats": ["The compact d levels of Cu converge very slowly with the basis in GW, so where they form a band edge, the gap rests on the DFT code's correction for that basis, and may be off by a few tenths of an eV.", "The numerical error is about ±0.25 eV, mostly from the basis. That error's share from the basis isn't measured for this crystal, but is taken as 40% of the correction, and at least 0.25 eV."], "uncertainty_of_the_calculation": {"band gap": "0.25 eV"}}}, "run_times": {"this_calculation": ["G₀W₀@PBE quasiparticle energies with their ground state, 2 runs (8 atoms, 382 bands, 100 eV screening cutoff): 1.9 min (32 k-points) and 5.0 min (75 k-points) on 4 vCPUs (AMD EPYC).", "G₀W₀@PBE quasiparticle energies without the basis correction, with their ground state (8 atoms, 75 k-points, 382 bands, 100 eV screening cutoff): 2.5 min on 4 vCPUs (Intel Xeon).", "G₀W₀@PBE quasiparticle energies with the basis correction, with their ground state (8 atoms, 75 k-points, 247 bands, 100 eV screening cutoff): 2.3 min on 4 vCPUs (Intel Xeon).", "r²SCAN single point with band energies, 2 runs (8 atoms, 75 k-points): 4 s (bands at 1 k-point) and 10 s (bands at 16 k-points) on 4 vCPUs (Intel Xeon).", "r²SCAN+SOC single point with band energies (8 atoms, 75 k-points, with a search for the band edges over many further k-points): 45 s on 16 vCPUs (Intel Xeon).", "Together these used 60 vCPU-minutes."]}}